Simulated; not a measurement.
{"formula": "Ca2CoRhSn4", "space_group": "Amm2", "property": "Mössbauer parameters", "of": {"nucleus": "119Sn"}, "method": {"name": "r²SCAN", "program": "dft", "known_error": "In our tests its isomer shifts missed 27 measured ones by 0.12 mm/s on average, and its splittings were typically a quarter off, and too large for tin(II)."}, "notes": ["The parameters are for atoms at rest. Velocities are for the γ ray of 23.87 keV. The splitting has the sign of eQVzz, for the excited level's tabulated quadrupole moment Q of −132 mb (Stone, IAEA, INDC(NDS)-0833, 2021). A site's number counts its element's sites in the structure's order.", "The hyperfine field rests on the calculated magnetic order, leaves out its orbital and dipolar parts, and isn't given as a value. At Sb in Pd₂MnSb it was 15% too large (Phys. Rev. C 13, OSTI 7362589).", "The isomer shift is against CaSnO₃ or SnO₂, from the density at the nucleus by a straight line that is fitted to the measured shifts of 27 sites. How well it ranks similar crystals hasn't been tested.", "Spin–orbit coupling is left out, which can move the gradients at and beside Sn. In our tests it moved some heavy elements' by next to nothing, and Bi's in Bi₂Se₃ by over half.", "The gradients are those of the magnetic state, whose order, uneven filling of the orbitals or slight distortion can give a site a gradient or an asymmetry that the structure's symmetry forbids.", "The remaining notes are on the crystal's structure and ground state.", "r²SCAN puts the magnetic metals Cr, Fe and Co too low in energy beside many of their compounds, so one that has been made can seem unstable, most of all where that element is among its competing phases."], "caution": "The crystal's structure or ground state is in some doubt; see the notes after the results.", "structure": {"cell": {"a": 7.41, "b": 4.28, "c": 10.987}, "sites": [["Ca", "2a", 0, 0, 0], ["Ca", "2b", 0.5, 0, 0.1269], ["Co", "2a", 0, 0, 0.2747], ["Rh", "2b", 0.5, 0, 0.851], ["Sn", "4c", 0.1973, 0, 0.7101], ["Sn", "4c", 0.2923, 0, 0.4142]], "relaxed_in": "r²SCAN", "starting_structure": "a calculated one from the Open Quantum Materials Database"}, "values": {"sites": {"Sn1": {"isomer_shift_mm_per_s": 1.86, "quadrupole_splitting_mm_per_s": -1.19, "Vzz_1e21_V_per_m2": 13.6, "asymmetry": 0.55, "Vzz_axis": "along c", "contact_hyperfine_field_T": null}, "Sn2": {"isomer_shift_mm_per_s": 1.89, "quadrupole_splitting_mm_per_s": -1.24, "Vzz_1e21_V_per_m2": 14.9, "asymmetry": 0.09, "Vzz_axis": "along c", "contact_hyperfine_field_T": null}}, "mean_isomer_shift_mm_per_s": 1.87}, "ground_state": {"method": "r²SCAN", "program": "dft", "energy_above_hull_meV_per_atom": 55, "magnetic_order": "antiferromagnetic"}, "notes_on_the_results": {"notes": ["At Sn1 the calculation gives a contact hyperfine field of size 4.3 T.", "At Sn2 the calculation gives a contact hyperfine field of size 5.0 T.", "By Löwdin's projections, Sn1's valence shell holds 1.40 s and 2.88 p electrons, of which the p orbital along the axis of Vzz holds 0.87 electrons, and the two across it 1.00 each on average; Sn2's valence shell holds 1.40 s and 2.82 p electrons, of which the p orbital along the axis of Vzz holds 0.85 electrons, and the two across it 0.98 each on average. These counts move charge from anions to cations, so they compare only between sites with like neighbours, and to about 0.03 electron. In our tests an imbalance of under 0.2 electron followed the gradient poorly. In a few test crystals an s electron was worth about +3.6 mm/s of shift, and a p electron −0.4.", "The remaining notes are on the crystal's structure and ground state.", "Only some starts reach its moments, and DFT often gives such a metal moments that the real one lacks, so this one's may not be real."]}, "run_times": {"this_property": ["r²SCAN single point with electric field gradients, 6 runs (16 atoms, spin-polarised): from 3.2 min (280 k-points) to 8.0 min (528 k-points) on 16 vCPUs (AMD EPYC), summing to 34 min.", "r²SCAN single point (16 atoms, 288 k-points, spin-polarised): 5.0 min on 16 vCPUs (AMD EPYC).", "Together these used 10 vCPU-hours."]}}